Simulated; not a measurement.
{"formula": "RhAuZn2", "space_group": "P4/mmm", "property": "Bader charges", "method": {"name": "r²SCAN, with Bader's analysis of the density", "program": "our DFT code", "known_error": "In our tests on over 100 crystals, our DFT code's and VASP's mean charges of an element differed by 0.01 e in the median, and by about 0.3 e at most, in perchlorates, where our DFT code's match a calculation with all the electrons."}, "notes": ["A Bader charge is not an oxidation state: in a salt it's usually smaller, and in an alloy it also counts how the atoms share the space.", "Our own script averages the atoms' charges, and gives any maximum of the density on a bond between two like atoms of a non-metal or metalloid to those atoms.", "Electrons between the atoms, as in an electride, count as an atom's unless the density has a maximum there.", "The values leave out spin–orbit coupling."], "values": {"mean_charges_e": {"Rh": -0.5, "Au": -0.59, "Zn": 0.54}, "mean_basin_volumes_Å3": {"Rh": 16.6, "Au": 19.3, "Zn": 10.8}}, "structure": {"cell": {"a": 3.142, "c": 5.825}, "sites": [["Rh", "1a", 0, 0, 0], ["Au", "1b", 0, 0, 0.5], ["Zn", "2h", 0.5, 0.5, 0.231]], "relaxed_in": "r²SCAN", "starting_structure": "a calculated one from the Open Quantum Materials Database"}, "ground_state": {"method": "r²SCAN", "program": "our DFT code", "energy_above_hull_meV_per_atom": 23, "magnetic_order": "none"}, "notes_on_the_results": {"notes": ["The remaining notes are on the crystal's structure and ground state.", "The crystal lies 23 meV per atom above another structure of this formula, one from OQMD in space group P4/mmm too but with its atoms arranged differently."]}, "run_times": {"this_property": ["Our DFT code, r²SCAN single point with Bader charges (4 atoms, 3,600 k-points): 23 s on 4 vCPUs (AMD EPYC)."]}}